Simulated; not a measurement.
{"formula": "NaPa(AsO4)2", "space_group": "I-4m2", "property": "band gap", "method": {"name": "HSE06, without phonons or spin–orbit coupling, but for the values that name the coupling", "program": "dft", "known_error": "In our three tests on gaps that end in an empty f level, HSE06 without spin–orbit coupling lay 0 to 1.1 eV above the measured optical gap."}, "notes": ["HSE06's band edges were sought on its k-mesh, at points where the ground state's bands lie at or near their edges, and where its own levels pointed to a narrower gap. So a place that symmetry doesn't fix is usually taken from those bands, and is only rough.", "The change that spin–orbit coupling makes to the gap is from HSE06 made self-consistent with it.", "Coordinates of k are in the reciprocal axes of the conventional cell.", "The remaining notes are on the crystal's structure and ground state.", "Few compounds of Pa have been made, so a missing competing phase is likelier than usual."], "structure": {"cell": {"a": 7.062, "c": 6.266}, "sites": [["Na", "2a", 0, 0, 0], ["Pa", "2c", 0, 0.5, 0.25], ["As", "2b", 0, 0, 0.5], ["As", "2d", 0, 0.5, 0.75], ["O", "8i", 0.191, 0, 0.6615], ["O", "8i", 0.3216, 0, 0.0699]], "relaxed_in": "r²SCAN", "starting_structure": "a calculated one from the Alexandria database"}, "values": {"band_gap_eV": 4.66, "gap_type": "indirect", "valence_top_at": "near k = (0, 0, 0.26)", "conduction_bottom_at": "zone-boundary point k = (0.5, 0.5, 0)", "least_direct_gap_eV": 4.74, "least_direct_gap_at": "near k = (0, 0, 0.35)", "band_gap_with_spin_orbit_eV": 4.5, "least_direct_gap_with_spin_orbit_eV": 4.58}, "ground_state": {"method": "r²SCAN", "program": "dft", "energy_above_hull_meV_per_atom": 0, "band_gap_eV": 3.3, "band_gap_with_spin_orbit_eV": 3.1, "magnetic_order": "none"}, "run_times": {"this_property": ["HSE06 single point with band energies, 2 runs (12 atoms): 26 s (3×3×3 k-mesh, bands at 4 k-points) and 36 s (32 k-points, bands at 2 k-points) on 16 vCPUs (Intel Xeon).", "HSE06+SOC single point with band energies (12 atoms, 3×3×3 k-mesh, bands at 4 k-points): 1.8 min on 16 vCPUs (Intel Xeon).", "Together these used 45 vCPU-minutes."]}}